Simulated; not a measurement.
{"material": "amorphous Ta₀.₉B₀.₁O₂.₄ on Si", "family": "amorphous insulators on silicon, germanium and other cubic channels", "design": {"channel": "Si", "host": "Ta", "guest": "B", "share": 0.1, "nitrogen": 0}, "what": "one periodic stack of amorphous Ta₀.₉B₀.₁O₂.₄ and Si(001), with two interfaces", "formula": "Ta29B3O93Si88", "method": "A stack is periodic, with two abrupt interfaces on Si(001), and has no native oxide, interlayer, hydrogen or fixed charge. The insulator has just enough extra anions to take the electrons of the faces' cut bonds. The insulator was melted and quenched between the faces by the learned potential PET-MAD, with every mass set to 25 u, under restraints that keep the channel whole, its back bonds free of anions, the anions apart and the film unpolarised. Then r²SCAN relaxed it for up to about eight steps at one k-point, with the channel's inner planes held, and lined up the two sides by the potentials at their atoms. The insulator's edges are medians over 6 cells of the glass alone, which PET-MAD quenched and r²SCAN relaxed. They are from PBE0 with 1/ε∞ of exact exchange, in one snapshot of PET-MAD's zero-point and 300 K vibrations. The channel's edges are HSE06's at r²SCAN's lattice, with the valence edge raised as spin–orbit coupling raises r²SCAN's. The code is our DFT code, but for the channel's lattice and spin–orbit shift and the glass's ε∞, which are VASP's.", "check_against_measurements": {"summary": "This method failed its check, against internal photoemission from one group on 12 channels and photoemission from seven groups on silicon. Between channels, a change in the insulator's conduction edge over the channel's valence edge was 0.68 eV off (root mean square), where 0.5 was allowed and predicting no change gives 0.70. A change of insulator was 0.69 eV off for electrons, against 0.64, and 0.87 for holes, against 0.92. Without silica, both were about twice as far off as predicting no change. Against internal photoemission, the conduction edges of insulators other than silica lay 0.5 eV too low on silicon, on average, and 0.5 eV too high on germanium. Barriers for holes were 0.7 eV too high on average, and Al₂O₃'s and HfO₂'s on silicon 0.9 to 2.3 eV too high. Nine of the alloy channels weren't compared, SiGe among them. The channel's gap, which the barrier for electrons subtracts, is unchecked, as are the density, the permittivity and the bonds.", "properties": {}}, "caveats": ["The potential feels no long-range field, and it sets where the ions near the interface end up, and so the interface's dipole. Melting eight pairs again in r²SCAN moved their mean barriers by up to 0.7 eV, and the standard errors leave that out.", "A stack has a gap if r²SCAN gives it over 0.3 eV at its one k-point. The others are averaged in, and the mean is unsound if they are the majority.", "By our own rule, a cell is partly crystallised if its cations' strongest Bragg peak is over half a perfect crystal's. Glassy ones have 0.15 to 0.4 of it, and some lie between.", "The hybrid's gaps of these glasses can miss those of real films by about 2 eV either way. Silica's is 9.9 eV against a measured 8.9 (Afanas'ev and Stesmans, 2000)."], "against_photoemission": "This very pair wasn't compared. In the check's Ta₂O₅ on Si, the barrier for holes is 0.53 eV above one group's measured value. This design may miss by another amount.", "this_stack": {"electron_barrier_ev": 0.728, "hole_barrier_ev": 3.743, "r2scan_gap_at_one_k_point_ev": 0.945}, "mean_of_all_stacks": {"electron_barrier_ev": 0.536, "hole_barrier_ev": 3.937, "percent_with_a_gap": 80.0}, "partly_crystallised": false, "strongest_bragg_peak_of_the_cations": 0.286, "mean_atom_of_the_channel_faces": {"bonds_to_insulator_anions": 2.0, "bonds_to_insulator_cations": 0.0, "bonds_along_the_face": 0.0, "share_with_under_four_bonds": 0.0}, "largest_force_left_ev_angstrom": 0.11, "quench_ps": 13.8, "structure_from_learned_potential": {"lattice_angstrom": [[10.88, 0.0, 0.0], [0.0, 10.88, 0.0], [0.0, 0.0, 31.944]], "sites_fractional": [["Si", 0.9406, 0.9814, 0.4346], ["Si", 0.2379, 0.2641, 0.4239], ["Si", 0.0365, 0.5114, 0.4251], ["Si", 0.2233, 0.7324, 0.4217], ["Si", 0.5195, 0.0273, 0.4294], ["Si", 0.7332, 0.2263, 0.4252], ["Si", 0.5496, 0.5503, 0.4281], ["Si", 0.7539, 0.7579, 0.4186], ["Si", 0.1328, 0.3842, 0.3766], ["Si", 0.3704, 0.1285, 0.387], ["Si", 0.1071, 0.884, 0.3884], ["Si", 0.3825, 0.6302, 0.3849], ["Si", 0.6301, 0.3831, 0.387], ["Si", 0.8675, 0.1185, 0.3816], ["Si", 0.6196, 0.8847, 0.3824], ["Si", 0.8836, 0.6205, 0.3842], ["Si", 0.9989, 0.2491, 0.341], ["Si", 0.2458, 0.9999, 0.3439], ["Si", 0.0007, 0.7525, 0.3414], ["Si", 0.2615, 0.5081, 0.3387], ["Si", 0.499, 0.2546, 0.3436], ["Si", 0.7473, 0.9992, 0.3385], ["Si", 0.4996, 0.7545, 0.3405], ["Si", 0.754, 0.4995, 0.3415], ["Si", 0.125, 0.125, 0.298], ["Si", 0.375, 0.375, 0.298], ["Si", 0.125, 0.625, 0.298], ["Si", 0.375, 0.875, 0.298], ["Si", 0.625, 0.125, 0.298], ["Si", 0.875, 0.375, 0.298], ["Si", 0.625, 0.625, 0.298], ["Si", 0.875, 0.875, 0.298], ["Si", 0.0, 0.0, 0.2554], ["Si", 0.25, 0.25, 0.2554], ["Si", 0.0, 0.5, 0.2554], ["Si", 0.25, 0.75, 0.2554], ["Si", 0.5, 0.0, 0.2554], ["Si", 0.75, 0.25, 0.2554], ["Si", 0.5, 0.5, 0.2554], ["Si", 0.75, 0.75, 0.2554], ["Si", 0.125, 0.375, 0.2129], ["Si", 0.375, 0.125, 0.2129], ["Si", 0.125, 0.875, 0.2129], ["Si", 0.375, 0.625, 0.2129], ["Si", 0.625, 0.375, 0.2129], ["Si", 0.875, 0.125, 0.2129], ["Si", 0.625, 0.875, 0.2129], ["Si", 0.875, 0.625, 0.2129], ["Si", 0.0, 0.25, 0.1703], ["Si", 0.25, 0.0, 0.1703], ["Si", 0.0, 0.75, 0.1703], ["Si", 0.25, 0.5, 0.1703], ["Si", 0.5, 0.25, 0.1703], ["Si", 0.75, 0.0, 0.1703], ["Si", 0.5, 0.75, 0.1703], ["Si", 0.75, 0.5, 0.1703], ["Si", 0.125, 0.125, 0.1277], ["Si", 0.375, 0.375, 0.1277], ["Si", 0.125, 0.625, 0.1277], ["Si", 0.375, 0.875, 0.1277], ["Si", 0.625, 0.125, 0.1277], ["Si", 0.875, 0.375, 0.1277], ["Si", 0.625, 0.625, 0.1277], ["Si", 0.875, 0.875, 0.1277], ["Si", 0.9986, 0.003, 0.0837], ["Si", 0.2439, 0.2559, 0.0867], ["Si", 0.0, 0.4977, 0.0835], ["Si", 0.2503, 0.7483, 0.0831], ["Si", 0.5006, 0.0, 0.0861], ["Si", 0.7507, 0.248, 0.0816], ["Si", 0.4988, 0.4989, 0.0832], ["Si", 0.7521, 0.7449, 0.0888], ["Si", 0.124, 0.3729, 0.0394], ["Si", 0.3695, 0.1289, 0.0482], ["Si", 0.124, 0.8755, 0.0415], ["Si", 0.3753, 0.6252, 0.0383], ["Si", 0.616, 0.3659, 0.0388], ["Si", 0.8757, 0.1229, 0.0364], ["Si", 0.6308, 0.8686, 0.0483], ["Si", 0.8632, 0.6184, 0.0441], ["Si", 0.0318, 0.2232, 0.9938], ["Si", 0.2425, 0.0214, 0.003], ["Si", 0.9679, 0.7664, 0.0057], ["Si", 0.2717, 0.4736, 0.9966], ["Si", 0.4645, 0.2544, 0.9981], ["Si", 0.7621, 0.9653, 0.0008], ["Si", 0.5307, 0.7374, 0.0014], ["Si", 0.7179, 0.5157, 0.9986], ["O", 0.8451, 0.8617, 0.443], ["Ta", 0.1608, 0.6421, 0.5498], ["O", 0.3353, 0.9853, 0.9658], ["O", 0.9917, 0.6442, 0.6892], ["O", 0.0042, 0.2692, 0.9457], ["O", 0.1723, 0.9852, 0.72], ["Ta", 0.2543, 0.1566, 0.5548], ["O", 0.3444, 0.2124, 0.7685], ["O", 0.2393, 0.3764, 0.8209], ["O", 0.5662, 0.2699, 0.8284], ["Ta", 0.8095, 0.4222, 0.8978], ["Ta", 0.6322, 0.7373, 0.7476], ["O", 0.2112, 0.5229, 0.9525], ["O", 0.1097, 0.2211, 0.5317], ["O", 0.7459, 0.4024, 0.78], ["Ta", 0.0387, 0.9136, 0.8775], ["Ta", 0.8986, 0.748, 0.7935], ["O", 0.6239, 0.1312, 0.4409], ["Ta", 0.1239, 0.5913, 0.7279], ["O", 0.462, 0.7916, 0.7391], ["Ta", 0.8748, 0.0783, 0.7852], ["O", 0.111, 0.4073, 0.6052], ["O", 0.4863, 0.3786, 0.7608], ["O", 0.4244, 0.8019, 0.6186], ["O", 0.45, 0.5027, 0.8396], ["O", 0.4514, 0.5094, 0.5548], ["O", 0.4446, 0.7707, 0.5334], ["O", 0.3731, 0.1173, 0.8439], ["O", 0.3799, 0.9697, 0.6752], ["O", 0.377, 0.0064, 0.5706], ["Ta", 0.946, 0.4297, 0.5862], ["O", 0.5172, 0.1485, 0.6281], ["O", 0.4665, 0.9717, 0.4738], ["O", 0.9328, 0.9216, 0.7736], ["O", 0.7101, 0.0797, 0.8011], ["O", 0.232, 0.7296, 0.7024], ["O", 0.8909, 0.5808, 0.8126], ["Ta", 0.5867, 0.4383, 0.8065], ["O", 0.8689, 0.8656, 0.9858], ["Ta", 0.3382, 0.8982, 0.5067], ["Ta", 0.987, 0.2521, 0.4864], ["O", 0.012, 0.4203, 0.4645], ["O", 0.3168, 0.3425, 0.4585], ["O", 0.2344, 0.5273, 0.5127], ["Ta", 0.292, 0.5497, 0.8247], ["O", 0.4927, 0.1649, 0.9588], ["O", 0.174, 0.576, 0.8678], ["O", 0.6461, 0.6476, 0.6904], ["O", 0.6653, 0.9026, 0.72], ["O", 0.5886, 0.5926, 0.7757], ["Ta", 0.1783, 0.3246, 0.6535], ["Ta", 0.2421, 0.205, 0.8198], ["O", 0.947, 0.5359, 0.9052], ["Ta", 0.3767, 0.4283, 0.5073], ["O", 0.1822, 0.9507, 0.85], ["Ta", 0.0936, 0.6113, 0.9201], ["O", 0.3695, 0.2764, 0.5385], ["O", 0.9351, 0.0728, 0.8427], ["Ta", 0.8673, 0.2062, 0.6698], ["O", 0.0016, 0.5975, 0.5628], ["Ta", 0.3528, 0.8948, 0.8391], ["O", 0.1373, 0.1024, 0.7845], ["O", 0.0262, 0.463, 0.7546], ["Ta", 0.9717, 0.192, 0.8912], ["O", 0.8243, 0.5272, 0.6189], ["O", 0.9282, 0.8131, 0.8494], ["Ta", 0.3151, 0.8652, 0.7191], ["O", 0.9172, 0.3534, 0.5362], ["O", 0.2381, 0.0354, 0.5087], ["O", 0.3715, 0.3668, 0.9835], ["Ta", 0.4443, 0.6714, 0.5793], ["O", 0.6684, 0.9989, 0.9635], ["O", 0.9287, 0.2396, 0.7741], ["O", 0.4126, 0.9118, 0.8929], ["O", 0.2927, 0.8037, 0.4602], ["O", 0.9544, 0.0683, 0.476], ["O", 0.8623, 0.8092, 0.6694], ["O", 0.8017, 0.2491, 0.9014], ["O", 0.6111, 0.6603, 0.5989], ["O", 0.0252, 0.6758, 0.971], ["O", 0.2593, 0.5703, 0.7678], ["B", 0.8969, 0.7172, 0.6979], ["O", 0.8906, 0.3008, 0.6196], ["O", 0.0449, 0.2441, 0.6797], ["O", 0.6522, 0.6581, 0.4402], ["O", 0.835, 0.0717, 0.6367], ["O", 0.7214, 0.7873, 0.7951], ["O", 0.9901, 0.0323, 0.9177], ["O", 0.5054, 0.2005, 0.7197], ["O", 0.9374, 0.3533, 0.852], ["O", 0.5928, 0.0583, 0.8893], ["O", 0.7586, 0.4589, 0.9534], ["O", 0.1386, 0.1197, 0.9872], ["O", 0.5003, 0.4982, 0.4733], ["O", 0.1307, 0.206, 0.8677], ["Ta", 0.6713, 0.5632, 0.6416], ["O", 0.1289, 0.6253, 0.4398], ["Ta", 0.9105, 0.4109, 0.7949], ["O", 0.1887, 0.8003, 0.5332], ["O", 0.116, 0.2093, 0.447], ["O", 0.6216, 0.6254, 0.9866], ["O", 0.3384, 0.7283, 0.8312], ["O", 0.839, 0.077, 0.715], ["Ta", 0.4629, 0.9715, 0.6244], ["B", 0.4426, 0.2648, 0.751], ["B", 0.187, 0.0108, 0.7608], ["O", 0.0522, 0.7087, 0.7673], ["O", 0.1084, 0.7857, 0.908], ["O", 0.6925, 0.4699, 0.8606], ["O", 0.2715, 0.6303, 0.5934], ["O", 0.7109, 0.2781, 0.6777], ["O", 0.2783, 0.9295, 0.7773], ["O", 0.217, 0.1835, 0.6106], ["Ta", 0.563, 0.0984, 0.8352], ["O", 0.8204, 0.2668, 0.4639], ["O", 0.5003, 0.9465, 0.812], ["O", 0.6302, 0.9337, 0.6356], ["O", 0.5078, 0.8225, 0.9609], ["Ta", 0.7626, 0.9477, 0.6762], ["Ta", 0.5006, 0.9906, 0.9401], ["Ta", 0.5256, 0.2725, 0.6667], ["O", 0.353, 0.3114, 0.6648], ["O", 0.5603, 0.4351, 0.6415], ["O", 0.8275, 0.7071, 0.734], ["O", 0.1743, 0.4681, 0.6859]]}, "structure_after_r2scan": {"lattice_angstrom": [[10.88, 0.0, 0.0], [0.0, 10.88, 0.0], [0.0, 0.0, 31.944]], "sites_fractional": [["Si", 0.9405, 0.9797, 0.4335], ["Si", 0.2387, 0.2633, 0.4221], ["Si", 0.0365, 0.5115, 0.4243], ["Si", 0.2235, 0.7305, 0.4221], ["Si", 0.5219, 0.0283, 0.4286], ["Si", 0.7327, 0.2268, 0.4247], ["Si", 0.5515, 0.5515, 0.427], ["Si", 0.7542, 0.759, 0.4186], ["Si", 0.1321, 0.3847, 0.3759], ["Si", 0.3712, 0.1269, 0.3867], ["Si", 0.1079, 0.8826, 0.3889], ["Si", 0.383, 0.6311, 0.3852], ["Si", 0.6312, 0.3842, 0.3867], ["Si", 0.8668, 0.1186, 0.3816], ["Si", 0.6207, 0.8853, 0.3823], ["Si", 0.8833, 0.621, 0.3846], ["Si", 0.9986, 0.2485, 0.3406], ["Si", 0.2457, 0.9986, 0.3437], ["Si", 0.001, 0.752, 0.3415], ["Si", 0.2622, 0.5088, 0.3385], ["Si", 0.4997, 0.2546, 0.3434], ["Si", 0.7475, 0.9995, 0.3381], ["Si", 0.5001, 0.755, 0.3404], ["Si", 0.7548, 0.5004, 0.3411], ["Si", 0.125, 0.125, 0.298], ["Si", 0.375, 0.375, 0.298], ["Si", 0.125, 0.625, 0.298], ["Si", 0.375, 0.875, 0.298], ["Si", 0.625, 0.125, 0.298], ["Si", 0.875, 0.375, 0.298], ["Si", 0.625, 0.625, 0.298], ["Si", 0.875, 0.875, 0.298], ["Si", 0.0, 0.0, 0.2554], ["Si", 0.25, 0.25, 0.2554], ["Si", 0.0, 0.5, 0.2554], ["Si", 0.25, 0.75, 0.2554], ["Si", 0.5, 0.0, 0.2554], ["Si", 0.75, 0.25, 0.2554], ["Si", 0.5, 0.5, 0.2554], ["Si", 0.75, 0.75, 0.2554], ["Si", 0.125, 0.375, 0.2129], ["Si", 0.375, 0.125, 0.2129], ["Si", 0.125, 0.875, 0.2129], ["Si", 0.375, 0.625, 0.2129], ["Si", 0.625, 0.375, 0.2129], ["Si", 0.875, 0.125, 0.2129], ["Si", 0.625, 0.875, 0.2129], ["Si", 0.875, 0.625, 0.2129], ["Si", 0.0, 0.25, 0.1703], ["Si", 0.25, 0.0, 0.1703], ["Si", 0.0, 0.75, 0.1703], ["Si", 0.25, 0.5, 0.1703], ["Si", 0.5, 0.25, 0.1703], ["Si", 0.75, 0.0, 0.1703], ["Si", 0.5, 0.75, 0.1703], ["Si", 0.75, 0.5, 0.1703], ["Si", 0.125, 0.125, 0.1277], ["Si", 0.375, 0.375, 0.1277], ["Si", 0.125, 0.625, 0.1277], ["Si", 0.375, 0.875, 0.1277], ["Si", 0.625, 0.125, 0.1277], ["Si", 0.875, 0.375, 0.1277], ["Si", 0.625, 0.625, 0.1277], ["Si", 0.875, 0.875, 0.1277], ["Si", 0.0005, 0.0015, 0.0834], ["Si", 0.2455, 0.2541, 0.0869], ["Si", 0.0008, 0.497, 0.0838], ["Si", 0.2511, 0.7473, 0.0835], ["Si", 0.5024, 0.9985, 0.0867], ["Si", 0.7525, 0.2475, 0.0819], ["Si", 0.5007, 0.4978, 0.0834], ["Si", 0.7537, 0.7431, 0.0887], ["Si", 0.1255, 0.3726, 0.0397], ["Si", 0.3729, 0.127, 0.0487], ["Si", 0.1264, 0.8733, 0.0411], ["Si", 0.3773, 0.6245, 0.039], ["Si", 0.6193, 0.3658, 0.0388], ["Si", 0.877, 0.1225, 0.0363], ["Si", 0.6318, 0.8682, 0.0487], ["Si", 0.8658, 0.6168, 0.0436], ["Si", 0.0363, 0.2209, 0.9952], ["Si", 0.2465, 0.02, 0.0038], ["Si", 0.9695, 0.7656, 0.0056], ["Si", 0.276, 0.4712, 0.9987], ["Si", 0.4675, 0.2536, 0.9995], ["Si", 0.7641, 0.9635, 0.0018], ["Si", 0.5325, 0.736, 0.0026], ["Si", 0.7195, 0.5165, 0.9988], ["O", 0.8447, 0.8613, 0.4438], ["Ta", 0.1743, 0.6328, 0.5528], ["O", 0.3365, 0.9871, 0.965], ["O", 0.0042, 0.6325, 0.6892], ["O", 0.0111, 0.2641, 0.9458], ["O", 0.1825, 0.9777, 0.7191], ["Ta", 0.2585, 0.1525, 0.5526], ["O", 0.3499, 0.2088, 0.7666], ["O", 0.2572, 0.3709, 0.8218], ["O", 0.575, 0.2666, 0.8273], ["Ta", 0.8165, 0.4197, 0.8983], ["Ta", 0.6425, 0.7312, 0.7454], ["O", 0.2153, 0.5232, 0.9544], ["O", 0.1198, 0.2243, 0.5302], ["O", 0.7551, 0.3975, 0.7787], ["Ta", 0.0507, 0.9088, 0.8766], ["Ta", 0.9097, 0.742, 0.7923], ["O", 0.6237, 0.1329, 0.442], ["Ta", 0.1378, 0.5817, 0.7277], ["O", 0.4743, 0.7905, 0.7384], ["Ta", 0.8883, 0.0729, 0.7846], ["O", 0.1259, 0.4005, 0.605], ["O", 0.4938, 0.3747, 0.7605], ["O", 0.4476, 0.7888, 0.6176], ["O", 0.4644, 0.5037, 0.8397], ["O", 0.4631, 0.4959, 0.554], ["O", 0.4562, 0.7591, 0.5311], ["O", 0.3839, 0.1133, 0.8424], ["O", 0.389, 0.959, 0.6717], ["O", 0.3949, 0.9937, 0.569], ["Ta", 0.9588, 0.4223, 0.5861], ["O", 0.5308, 0.1368, 0.6284], ["O", 0.4676, 0.9702, 0.4732], ["O", 0.9435, 0.9149, 0.7725], ["O", 0.7254, 0.0759, 0.802], ["O", 0.2441, 0.7221, 0.7024], ["O", 0.9007, 0.5751, 0.812], ["Ta", 0.5968, 0.4335, 0.8058], ["O", 0.8702, 0.8646, 0.986], ["Ta", 0.3475, 0.8909, 0.5072], ["Ta", 0.9883, 0.25, 0.4845], ["O", 0.0114, 0.419, 0.4639], ["O", 0.3179, 0.3418, 0.457], ["O", 0.2448, 0.5219, 0.5141], ["Ta", 0.3042, 0.5465, 0.8258], ["O", 0.4981, 0.164, 0.96], ["O", 0.1878, 0.5716, 0.8686], ["O", 0.6569, 0.6426, 0.6884], ["O", 0.68, 0.895, 0.7176], ["O", 0.5998, 0.586, 0.7732], ["Ta", 0.1926, 0.3142, 0.6527], ["Ta", 0.252, 0.2, 0.8192], ["O", 0.9576, 0.5278, 0.9049], ["Ta", 0.3844, 0.4203, 0.5054], ["O", 0.1926, 0.9497, 0.8486], ["Ta", 0.1014, 0.6087, 0.9209], ["O", 0.3794, 0.2652, 0.5358], ["O", 0.9473, 0.0679, 0.842], ["Ta", 0.8856, 0.1958, 0.67], ["O", 0.0138, 0.5891, 0.5656], ["Ta", 0.3634, 0.8922, 0.8383], ["O", 0.1451, 0.0976, 0.7831], ["O", 0.04, 0.4566, 0.7557], ["Ta", 0.9822, 0.1878, 0.8915], ["O", 0.8373, 0.5142, 0.6205], ["O", 0.9423, 0.8065, 0.848], ["Ta", 0.326, 0.8604, 0.7172], ["O", 0.9225, 0.3469, 0.5368], ["O", 0.238, 0.0228, 0.5116], ["O", 0.3743, 0.3648, 0.9841], ["Ta", 0.4597, 0.6584, 0.5768], ["O", 0.6713, 0.9957, 0.9636], ["O", 0.9373, 0.2352, 0.7724], ["O", 0.4195, 0.9098, 0.8922], ["O", 0.2915, 0.7988, 0.4619], ["O", 0.9561, 0.0676, 0.4752], ["O", 0.8775, 0.7985, 0.6681], ["O", 0.8117, 0.2467, 0.9008], ["O", 0.6272, 0.6443, 0.5958], ["O", 0.0246, 0.6789, 0.9688], ["O", 0.2696, 0.5649, 0.7687], ["B", 0.9095, 0.7068, 0.697], ["O", 0.9097, 0.2914, 0.6204], ["O", 0.0628, 0.2322, 0.6805], ["O", 0.6522, 0.66, 0.4405], ["O", 0.8609, 0.0606, 0.6366], ["O", 0.7314, 0.7803, 0.7932], ["O", 0.0013, 0.0277, 0.9168], ["O", 0.5168, 0.196, 0.72], ["O", 0.9461, 0.3472, 0.8511], ["O", 0.599, 0.0588, 0.8896], ["O", 0.7614, 0.4594, 0.9529], ["O", 0.1432, 0.1184, 0.9879], ["O", 0.5057, 0.4953, 0.4724], ["O", 0.1402, 0.2023, 0.8668], ["Ta", 0.6824, 0.5529, 0.6405], ["O", 0.1295, 0.6234, 0.4404], ["Ta", 0.9197, 0.4056, 0.7948], ["O", 0.203, 0.7903, 0.5371], ["O", 0.1184, 0.2073, 0.4462], ["O", 0.624, 0.6263, 0.9862], ["O", 0.3483, 0.7256, 0.8305], ["O", 0.8508, 0.0672, 0.7145], ["Ta", 0.4782, 0.9591, 0.6216], ["B", 0.4502, 0.2611, 0.7503], ["B", 0.1988, 0.0073, 0.7597], ["O", 0.0625, 0.7011, 0.7665], ["O", 0.1221, 0.7824, 0.907], ["O", 0.7026, 0.4658, 0.8595], ["O", 0.2906, 0.6182, 0.5949], ["O", 0.7251, 0.264, 0.6766], ["O", 0.2936, 0.9296, 0.7759], ["O", 0.2267, 0.1746, 0.6095], ["Ta", 0.5757, 0.0945, 0.8352], ["O", 0.8208, 0.2668, 0.4638], ["O", 0.5145, 0.9421, 0.8128], ["O", 0.649, 0.9265, 0.6329], ["O", 0.5058, 0.8231, 0.9625], ["Ta", 0.7786, 0.9377, 0.6739], ["Ta", 0.5034, 0.9903, 0.9412], ["Ta", 0.54, 0.2619, 0.6663], ["O", 0.3656, 0.3002, 0.664], ["O", 0.5709, 0.4252, 0.642], ["O", 0.8391, 0.6978, 0.7328], ["O", 0.1872, 0.4574, 0.6863]]}, "definitions": "The barrier for holes is the channel's valence edge less the insulator's, and that for electrons is the insulator's conduction edge less the channel's. By our own rule, the glass's valence edge passes over one filled level for every 20 anions, which in oxides usually puts it 0.2 to 0.7 eV under the highest, and with nitrogen can put it further. Its conduction edge passes over up to as many empty levels that are spread over fewer than ten atoms.", "run_times": ["r²SCAN and HSE06 on the channel's crystal in our DFT code (8 atoms): 26 s on 16 vCPUs (Intel Xeon).", "melt, quench and vibrations of the glass with PET-MAD, 6 runs (102 atoms): 1,317 to 2,329 s each on 4 vCPUs (AMD EPYC, Intel Xeon).", "r²SCAN relaxation of the glass in our DFT code, 6 runs (102 atoms): 221 to 754 s each on 16 vCPUs (AMD EPYC, Intel Xeon).", "levels of the glass in our DFT code, once with HSE06 and twice with dielectric-dependent PBE0, 6 runs (102 atoms): 272 to 365 s each on 16 vCPUs (AMD EPYC, Intel Xeon).", "melt and quench of the insulator on the channel with PET-MAD, 10 runs (213 atoms): 473 to 894 s each on 16 vCPUs (Intel Xeon).", "r²SCAN relaxation of the stack in our DFT code, 10 runs (213 atoms): 121 to 299 s each on 16 vCPUs (AMD EPYC, Intel Xeon)."]}